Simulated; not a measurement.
{"material": "amorphous Ga₀.₆Si₀.₄O₁.₄₆N₀.₁₆ on GaN", "family": "amorphous insulators on GaN and silicon carbide", "design": {"channel": "GaN", "host": "Ga", "guest": "Si", "share": 0.4, "nitrogen": 0.1}, "what": "one periodic stack of amorphous Ga₀.₆Si₀.₄O₁.₄₆N₀.₁₆ and GaN(0001), with two interfaces", "formula": "Ga150H18N130O79Si20", "method": "Quenched from the melt with the learned potential PET-MAD, and partly relaxed in r²SCAN with the channel's inner planes held. The barriers use this stack's line-up, HSE06 edges for the channel, and dielectric-dependent PBE0 edges for the vibrating glass. The channel is two mirrored halves, whose backs are capped with hydrogen and face each other across a gap.", "check_against_measurements": {"summary": "Barriers for holes were compared with 18 photoemission values from three groups, mostly of simple oxides on GaN. A change of insulator within one group's values was 0.63 eV off, against 1.03 eV for predicting no change, but among the metal oxides alone it was hardly better than predicting no change. Barriers for electrons failed the same check (1.6 eV off, no better than no change), and oxynitrides, the interface's own dipole and the other properties are unchecked.", "properties": {"barrier for holes": {"bar": "missed, with an error in a change of 0.63 eV, where 0.5 was allowed and predicting no change gives 1.03", "least_change_taken_as_resolved": "0.65 eV"}}, "failed": {"barrier for electrons": "an error in a change of 1.63 eV, against a bar of 0.50 and 1.60 for predicting no change"}}, "known_limit": "Against 12 measured cases on GaN and SiC, ten of this method's conduction edges were within about 0.8 eV, as often high as low. MgO's was about 3 eV too low, and that of an oxide of Al and Ti 1.5 eV too high. So a change in the barrier for electrons between insulators was no better than predicting none.", "caveats": ["By our own rule, a cell is partly crystallised if its cations' strongest Bragg peak is over half a perfect crystal's. Glassy ones have 0.15 to 0.4 of it, and some lie between.", "The hybrid's gaps of these glasses can miss those of real films by about 2 eV either way. Silica's is 9.9 eV against a measured 8.9 (Afanas'ev and Stesmans, 2000), and MgO's barriers on GaN are 2.3 eV for holes and 0.1 for electrons, against a measured 1.2 and 2.8 (Supardan and colleagues, 2019)."], "against_photoemission": "This very pair wasn't compared. In the check's Ga₂O₃ on GaN, the insulator's conduction edge over the channel's valence edge is 0.38 eV below one group's measured value, and the barrier for holes is within 0.1 eV of one group's measured value. Nitrogen moves the valence edge, and this design may miss by another amount.", "quench_ps": 13.8, "partly_crystallised": false, "strongest_bragg_peak_of_the_cations": 0.201, "barriers_ev": {"electrons": 2.084, "holes": 0.471}, "r2scan_gap_at_one_k_point_ev": 0.281, "largest_force_left_ev_angstrom": 0.069, "structure_from_learned_potential": {"lattice_angstrom": [[9.567, 5.524, 0.0], [-9.567, 5.524, 0.0], [0.0, 0.0, 49.827]], "sites_fractional": [["Ga", 0.9958, 0.4987, 0.5612], ["Ga", 0.1702, 0.8324, 0.5581], ["Ga", 0.9983, 0.9954, 0.5591], ["Ga", 0.1614, 0.3338, 0.5621], ["Ga", 0.3326, 0.661, 0.5618], ["Ga", 0.3286, 0.1715, 0.5658], ["Ga", 0.5, 0.5034, 0.5647], ["Ga", 0.6654, 0.8366, 0.5672], ["Ga", 0.4934, 0.9947, 0.5656], ["Ga", 0.6641, 0.3344, 0.5639], ["Ga", 0.8321, 0.6646, 0.56], ["Ga", 0.8323, 0.1642, 0.5629], ["N", 0.1663, 0.6615, 0.5491], ["N", 0.3349, 0.0067, 0.5507], ["N", 0.1631, 0.1673, 0.5499], ["N", 0.3315, 0.4966, 0.5498], ["N", 0.499, 0.8316, 0.5514], ["N", 0.4979, 0.3351, 0.5515], ["N", 0.668, 0.6724, 0.5512], ["N", 0.8296, 0.997, 0.5501], ["N", 0.6615, 0.1628, 0.5527], ["N", 0.83, 0.4971, 0.5486], ["N", 0.0013, 0.8294, 0.5482], ["N", 0.9954, 0.3327, 0.5494], ["Ga", 0.1667, 0.6649, 0.51], ["Ga", 0.3354, 0.0031, 0.5112], ["Ga", 0.1675, 0.1675, 0.5108], ["Ga", 0.3336, 0.4995, 0.5108], ["Ga", 0.5011, 0.8338, 0.5117], ["Ga", 0.4997, 0.3339, 0.5119], ["Ga", 0.666, 0.6681, 0.5116], ["Ga", 0.8314, 0.9989, 0.511], ["Ga", 0.6657, 0.1661, 0.512], ["Ga", 0.8326, 0.499, 0.5102], ["Ga", 0.9997, 0.8325, 0.5094], ["Ga", 0.9995, 0.3328, 0.5106], ["N", 0.0, 0.5, 0.4981], ["N", 0.1667, 0.8333, 0.4981], ["N", 0.0, 0.0, 0.4981], ["N", 0.1667, 0.3333, 0.4981], ["N", 0.3333, 0.6667, 0.4981], ["N", 0.3333, 0.1667, 0.4981], ["N", 0.5, 0.5, 0.4981], ["N", 0.6667, 0.8333, 0.4981], ["N", 0.5, 0.0, 0.4981], ["N", 0.6667, 0.3333, 0.4981], ["N", 0.8333, 0.6667, 0.4981], ["N", 0.8333, 0.1667, 0.4981], ["Ga", 0.0, 0.5, 0.4589], ["Ga", 0.1667, 0.8333, 0.4589], ["Ga", 0.0, 0.0, 0.4589], ["Ga", 0.1667, 0.3333, 0.4589], ["Ga", 0.3333, 0.6667, 0.4589], ["Ga", 0.3333, 0.1667, 0.4589], ["Ga", 0.5, 0.5, 0.4589], ["Ga", 0.6667, 0.8333, 0.4589], ["Ga", 0.5, 0.0, 0.4589], ["Ga", 0.6667, 0.3333, 0.4589], ["Ga", 0.8333, 0.6667, 0.4589], ["Ga", 0.8333, 0.1667, 0.4589], ["N", 0.1667, 0.6667, 0.446], ["N", 0.3333, 1.0, 0.446], ["N", 0.1667, 0.1667, 0.446], ["N", 0.3333, 0.5, 0.446], ["N", 0.5, 0.8333, 0.446], ["N", 0.5, 0.3333, 0.446], ["N", 0.6667, 0.6667, 0.446], ["N", 0.8333, 1.0, 0.446], ["N", 0.6667, 0.1667, 0.446], ["N", 0.8333, 0.5, 0.446], ["N", 0.0, 0.8333, 0.446], ["N", 1.0, 0.3333, 0.446], ["Ga", 0.1667, 0.6667, 0.4067], ["Ga", 0.3333, 1.0, 0.4067], ["Ga", 0.1667, 0.1667, 0.4067], ["Ga", 0.3333, 0.5, 0.4067], ["Ga", 0.5, 0.8333, 0.4067], ["Ga", 0.5, 0.3333, 0.4067], ["Ga", 0.6667, 0.6667, 0.4067], ["Ga", 0.8333, 1.0, 0.4067], ["Ga", 0.6667, 0.1667, 0.4067], ["Ga", 0.8333, 0.5, 0.4067], ["Ga", 0.0, 0.8333, 0.4067], ["Ga", 1.0, 0.3333, 0.4067], ["N", 0.0, 0.5, 0.3939], ["N", 0.1667, 0.8333, 0.3939], ["N", 0.0, 0.0, 0.3939], ["N", 0.1667, 0.3333, 0.3939], ["N", 0.3333, 0.6667, 0.3939], ["N", 0.3333, 0.1667, 0.3939], ["N", 0.5, 0.5, 0.3939], ["N", 0.6667, 0.8333, 0.3939], ["N", 0.5, 0.0, 0.3939], ["N", 0.6667, 0.3333, 0.3939], ["N", 0.8333, 0.6667, 0.3939], ["N", 0.8333, 0.1667, 0.3939], ["Ga", 0.0, 0.5, 0.3546], ["Ga", 0.1667, 0.8333, 0.3546], ["Ga", 0.0, 0.0, 0.3546], ["Ga", 0.1667, 0.3333, 0.3546], ["Ga", 0.3333, 0.6667, 0.3546], ["Ga", 0.3333, 0.1667, 0.3546], ["Ga", 0.5, 0.5, 0.3546], ["Ga", 0.6667, 0.8333, 0.3546], ["Ga", 0.5, 0.0, 0.3546], ["Ga", 0.6667, 0.3333, 0.3546], ["Ga", 0.8333, 0.6667, 0.3546], ["Ga", 0.8333, 0.1667, 0.3546], ["N", 0.1667, 0.6667, 0.3418], ["N", 0.3333, 1.0, 0.3418], ["N", 0.1667, 0.1667, 0.3418], ["N", 0.3333, 0.5, 0.3418], ["N", 0.5, 0.8333, 0.3418], ["N", 0.5, 0.3333, 0.3418], ["N", 0.6667, 0.6667, 0.3418], ["N", 0.8333, 1.0, 0.3418], ["N", 0.6667, 0.1667, 0.3418], ["N", 0.8333, 0.5, 0.3418], ["N", 0.0, 0.8333, 0.3418], ["N", 1.0, 0.3333, 0.3418], ["H", 0.3333, 1.0, 0.3213], ["H", 0.1667, 0.1667, 0.3213], ["H", 0.3333, 0.5, 0.3213], ["H", 0.5, 0.8333, 0.3213], ["H", 0.6667, 0.6667, 0.3213], ["H", 0.6667, 0.1667, 0.3213], ["H", 0.8333, 0.5, 0.3213], ["H", 0.0, 0.8333, 0.3213], ["H", 1.0, 0.3333, 0.3213], ["Ga", 0.9896, 0.4857, 0.0017], ["Ga", 0.1773, 0.8348, 0.9999], ["Ga", 0.01, 0.0109, 0.998], ["Ga", 0.1707, 0.3362, 0.006], ["Ga", 0.3313, 0.6618, 0.9991], ["Ga", 0.3397, 0.1725, 0.0036], ["Ga", 0.5024, 0.5023, 0.9997], ["Ga", 0.6753, 0.8392, 0.9974], ["Ga", 0.4866, 0.9916, 0.0017], ["Ga", 0.6727, 0.3412, 0.9989], ["Ga", 0.8457, 0.6687, 0.0017], ["Ga", 0.8323, 0.1787, 0.9956], ["N", 0.1619, 0.6592, 0.0114], ["N", 0.3325, 0.0041, 0.0151], ["N", 0.1714, 0.1679, 0.015], ["N", 0.3416, 0.507, 0.014], ["N", 0.5013, 0.8313, 0.011], ["N", 0.5063, 0.3403, 0.0133], ["N", 0.6737, 0.6708, 0.011], ["N", 0.8389, 0.0087, 0.01], ["N", 0.6583, 0.1638, 0.0102], ["N", 0.8327, 0.4986, 0.0153], ["N", 0.011, 0.8425, 0.0113], ["N", 0.0021, 0.3283, 0.0155], ["Ga", 0.1656, 0.665, 0.0517], ["Ga", 0.3332, 0.0004, 0.0535], ["Ga", 0.1663, 0.1654, 0.0533], ["Ga", 0.3355, 0.502, 0.0529], ["Ga", 0.5008, 0.8327, 0.0516], ["Ga", 0.5019, 0.3352, 0.0524], ["Ga", 0.6677, 0.6676, 0.0514], ["Ga", 0.8349, 0.0026, 0.0504], ["Ga", 0.6667, 0.1672, 0.0511], ["Ga", 0.8328, 0.4993, 0.0532], ["Ga", 0.0022, 0.8358, 0.0515], ["Ga", 0.9989, 0.3319, 0.0533], ["N", 0.0, 0.5, 0.065], ["N", 0.1667, 0.8333, 0.065], ["N", 0.0, 0.0, 0.065], ["N", 0.1667, 0.3333, 0.065], ["N", 0.3333, 0.6667, 0.065], ["N", 0.3333, 0.1667, 0.065], ["N", 0.5, 0.5, 0.065], ["N", 0.6667, 0.8333, 0.065], ["N", 0.5, 0.0, 0.065], ["N", 0.6667, 0.3333, 0.065], ["N", 0.8333, 0.6667, 0.065], ["N", 0.8333, 0.1667, 0.065], ["Ga", 0.0, 0.5, 0.1042], ["Ga", 0.1667, 0.8333, 0.1042], ["Ga", 0.0, 0.0, 0.1042], ["Ga", 0.1667, 0.3333, 0.1042], ["Ga", 0.3333, 0.6667, 0.1042], ["Ga", 0.3333, 0.1667, 0.1042], ["Ga", 0.5, 0.5, 0.1042], ["Ga", 0.6667, 0.8333, 0.1042], ["Ga", 0.5, 0.0, 0.1042], ["Ga", 0.6667, 0.3333, 0.1042], ["Ga", 0.8333, 0.6667, 0.1042], ["Ga", 0.8333, 0.1667, 0.1042], ["N", 0.1667, 0.6667, 0.1171], ["N", 0.3333, 1.0, 0.1171], ["N", 0.1667, 0.1667, 0.1171], ["N", 0.3333, 0.5, 0.1171], ["N", 0.5, 0.8333, 0.1171], ["N", 0.5, 0.3333, 0.1171], ["N", 0.6667, 0.6667, 0.1171], ["N", 0.8333, 1.0, 0.1171], ["N", 0.6667, 0.1667, 0.1171], ["N", 0.8333, 0.5, 0.1171], ["N", 0.0, 0.8333, 0.1171], ["N", 1.0, 0.3333, 0.1171], ["Ga", 0.1667, 0.6667, 0.1564], ["Ga", 0.3333, 1.0, 0.1564], ["Ga", 0.1667, 0.1667, 0.1564], ["Ga", 0.3333, 0.5, 0.1564], ["Ga", 0.5, 0.8333, 0.1564], ["Ga", 0.5, 0.3333, 0.1564], ["Ga", 0.6667, 0.6667, 0.1564], ["Ga", 0.8333, 1.0, 0.1564], ["Ga", 0.6667, 0.1667, 0.1564], ["Ga", 0.8333, 0.5, 0.1564], ["Ga", 0.0, 0.8333, 0.1564], ["Ga", 1.0, 0.3333, 0.1564], ["N", 0.0, 0.5, 0.1692], ["N", 0.1667, 0.8333, 0.1692], ["N", 0.0, 0.0, 0.1692], ["N", 0.1667, 0.3333, 0.1692], ["N", 0.3333, 0.6667, 0.1692], ["N", 0.3333, 0.1667, 0.1692], ["N", 0.5, 0.5, 0.1692], ["N", 0.6667, 0.8333, 0.1692], ["N", 0.5, 0.0, 0.1692], ["N", 0.6667, 0.3333, 0.1692], ["N", 0.8333, 0.6667, 0.1692], ["N", 0.8333, 0.1667, 0.1692], ["Ga", 0.0, 0.5, 0.2085], ["Ga", 0.1667, 0.8333, 0.2085], ["Ga", 0.0, 0.0, 0.2085], ["Ga", 0.1667, 0.3333, 0.2085], ["Ga", 0.3333, 0.6667, 0.2085], ["Ga", 0.3333, 0.1667, 0.2085], ["Ga", 0.5, 0.5, 0.2085], ["Ga", 0.6667, 0.8333, 0.2085], ["Ga", 0.5, 0.0, 0.2085], ["Ga", 0.6667, 0.3333, 0.2085], ["Ga", 0.8333, 0.6667, 0.2085], ["Ga", 0.8333, 0.1667, 0.2085], ["N", 0.1667, 0.6667, 0.2213], ["N", 0.3333, 1.0, 0.2213], ["N", 0.1667, 0.1667, 0.2213], ["N", 0.3333, 0.5, 0.2213], ["N", 0.5, 0.8333, 0.2213], ["N", 0.5, 0.3333, 0.2213], ["N", 0.6667, 0.6667, 0.2213], ["N", 0.8333, 1.0, 0.2213], ["N", 0.6667, 0.1667, 0.2213], ["N", 0.8333, 0.5, 0.2213], ["N", 0.0, 0.8333, 0.2213], ["N", 1.0, 0.3333, 0.2213], ["H", 0.3333, 1.0, 0.2418], ["H", 0.1667, 0.1667, 0.2418], ["H", 0.3333, 0.5, 0.2418], ["H", 0.5, 0.8333, 0.2418], ["H", 0.6667, 0.6667, 0.2418], ["H", 0.6667, 0.1667, 0.2418], ["H", 0.8333, 0.5, 0.2418], ["H", 0.0, 0.8333, 0.2418], ["H", 1.0, 0.3333, 0.2418], ["O", 0.0487, 0.1412, 0.6362], ["Si", 0.7802, 0.1105, 0.8865], ["O", 0.151, 0.4901, 0.7735], ["O", 0.5481, 0.2925, 0.9121], ["O", 0.1891, 0.3398, 0.7167], ["Si", 0.385, 0.1419, 0.8443], ["Si", 0.0441, 0.4818, 0.7509], ["O", 0.7963, 0.3308, 0.6908], ["Si", 0.8142, 0.7383, 0.7936], ["O", 0.3094, 0.4165, 0.6431], ["O", 0.226, 0.1089, 0.8499], ["Si", 0.0082, 0.2255, 0.7213], ["Si", 0.501, 0.2343, 0.7313], ["Ga", 0.3123, 0.7461, 0.7327], ["O", 0.4988, 0.7315, 0.6479], ["O", 0.8998, 0.6464, 0.968], ["O", 0.3364, 0.5684, 0.904], ["Ga", 0.9763, 0.0509, 0.6706], ["Ga", 0.3351, 0.2039, 0.7842], ["Ga", 0.9941, 0.3351, 0.6171], ["O", 0.0659, 0.5128, 0.8808], ["Si", 0.8343, 0.5019, 0.6115], ["Ga", 0.4508, 0.691, 0.684], ["O", 0.8993, 0.8854, 0.779], ["O", 0.1194, 0.2954, 0.8175], ["O", 0.5162, 0.8651, 0.8267], ["O", 0.3218, 0.6427, 0.9598], ["O", 0.3982, 0.8031, 0.8753], ["O", 0.4354, 0.5299, 0.6927], ["O", 0.0605, 0.6844, 0.6805], ["O", 0.1329, 0.6031, 0.7289], ["Si", 0.3108, 0.3567, 0.7382], ["O", 0.3175, 0.6668, 0.6005], ["N", 0.4323, 0.8172, 0.7037], ["O", 0.2369, 0.3658, 0.8721], ["O", 0.7433, 0.9955, 0.9107], ["O", 0.724, 0.4051, 0.8033], ["O", 0.7629, 0.114, 0.9568], ["O", 0.3951, 0.2933, 0.7213], ["Si", 0.3033, 0.8036, 0.6103], ["Ga", 0.2459, 0.4607, 0.9382], ["Si", 0.8205, 0.2158, 0.6739], ["Ga", 0.0686, 0.3371, 0.8893], ["O", 0.2878, 0.9443, 0.6782], ["O", 0.1864, 0.0169, 0.7844], ["O", 0.9669, 0.48, 0.5994], ["O", 0.9787, 0.9477, 0.5954], ["Ga", 0.0494, 0.0001, 0.7588], ["N", 0.927, 0.1655, 0.6913], ["O", 0.5088, 0.481, 0.8936], ["Ga", 0.2755, 0.9504, 0.7613], ["Si", 0.5219, 0.5542, 0.7763], ["O", 0.7288, 0.5988, 0.928], ["N", 0.3459, 0.8316, 0.7661], ["Si", 0.6754, 0.9635, 0.9407], ["O", 0.6891, 0.8955, 0.6035], ["N", 0.6871, 0.8382, 0.9589], ["O", 0.309, 0.1868, 0.6015], ["O", 0.6624, 0.3943, 0.9627], ["Si", 0.7981, 0.5295, 0.9469], ["O", 0.8723, 0.1685, 0.5993], ["O", 0.9904, 0.0968, 0.7386], ["O", 0.5117, 0.5567, 0.5992], ["Ga", 0.0164, 0.8201, 0.6107], ["O", 0.4945, 0.5057, 0.9606], ["O", 0.8479, 0.6292, 0.7165], ["Ga", 0.4937, 0.9967, 0.6874], ["Ga", 0.5723, 0.3704, 0.8204], ["O", 0.2036, 0.3392, 0.9698], ["O", 0.2296, 0.1812, 0.6765], ["O", 0.0688, 0.0628, 0.962], ["O", 0.4898, 0.6674, 0.7919], ["Ga", 0.8805, 0.4515, 0.8912], ["O", 0.2642, 0.6306, 0.8227], ["O", 0.6922, 0.3763, 0.5998], ["Ga", 0.3595, 0.742, 0.7957], ["N", 0.15, 0.9312, 0.7321], ["O", 0.2898, 0.2978, 0.928], ["O", 0.848, 0.544, 0.6422], ["O", 0.6485, 0.0384, 0.8662], ["O", 0.2599, 0.7677, 0.6416], ["O", 0.2316, 0.7478, 0.9224], ["O", 0.8858, 0.356, 0.9745], ["Ga", 0.1298, 0.4623, 0.8101], ["O", 0.4253, 0.5107, 0.7493], ["O", 0.4644, 0.5976, 0.8532], ["Si", 0.8869, 0.5152, 0.7992], ["Ga", 0.1759, 0.2357, 0.8436], ["Si", 0.4903, 0.9274, 0.855], ["Ga", 0.5638, 0.7228, 0.8271], ["Ga", 0.8908, 0.3043, 0.9391], ["O", 0.9359, 0.1718, 0.8731], ["O", 0.8181, 0.9319, 0.6485], ["O", 0.8838, 0.4775, 0.9284], ["N", 0.9368, 0.3405, 0.6509], ["O", 0.3149, 0.8722, 0.9716], ["O", 0.1568, 0.358, 0.5992], ["N", 0.6939, 0.618, 0.771], ["Si", 0.5821, 0.3867, 0.8849], ["Ga", 0.4086, 0.5831, 0.6229], ["O", 0.9164, 0.6748, 0.8024], ["O", 0.869, 0.6551, 0.5971], ["O", 0.3465, 0.1967, 0.966], ["O", 0.9192, 0.5084, 0.7656], ["O", 0.1682, 0.8056, 0.5957], ["Si", 0.1688, 0.813, 0.6608], ["Ga", 0.3084, 0.3655, 0.6795], ["O", 0.4248, 0.1445, 0.7586], ["O", 0.4061, 0.012, 0.8514], ["O", 0.9654, 0.3291, 0.7366], ["O", 0.7322, 0.74, 0.821], ["Ga", 0.218, 0.044, 0.6989], ["Ga", 0.4814, 0.3411, 0.941], ["Ga", 0.0053, 0.7815, 0.7097], ["O", 0.4642, 0.4128, 0.7962], ["O", 0.4792, 0.1226, 0.7088], ["Ga", 0.2206, 0.2547, 0.6208], ["O", 0.5058, 0.9057, 0.9386], ["O", 0.7481, 0.4793, 0.8779], ["O", 0.0216, 0.9335, 0.6892], ["Ga", 0.8852, 0.0184, 0.6149], ["O", 0.0847, 0.8673, 0.6431], ["O", 0.2352, 0.2585, 0.7635], ["Ga", 0.6379, 0.6687, 0.9456], ["Ga", 0.2433, 0.6691, 0.891], ["Si", 0.394, 0.5078, 0.8791], ["O", 0.6486, 0.3574, 0.7392], ["Si", 0.2073, 0.2068, 0.9547], ["Ga", 0.9148, 0.484, 0.6697], ["O", 0.4275, 0.1772, 0.8125], ["Ga", 0.6449, 0.9185, 0.6416], ["Si", 0.3428, 0.7944, 0.9461], ["N", 0.0644, 0.3471, 0.9261], ["N", 0.6544, 0.0614, 0.6648], ["Ga", 0.7627, 0.5377, 0.7461], ["N", 0.507, 0.3041, 0.8557], ["O", 0.7999, 0.2543, 0.9016], ["O", 0.9719, 0.4683, 0.8178], ["O", 0.4423, 0.9438, 0.6017]]}, "structure_after_r2scan": {"lattice_angstrom": [[9.567, 5.524, 0.0], [-9.567, 5.524, 0.0], [0.0, 0.0, 49.827]], "sites_fractional": [["Ga", 0.9936, 0.4969, 0.5616], ["Ga", 0.1675, 0.8311, 0.5585], ["Ga", 0.9952, 0.9937, 0.5596], ["Ga", 0.1589, 0.3315, 0.5629], ["Ga", 0.3298, 0.6591, 0.5623], ["Ga", 0.3255, 0.1699, 0.5661], ["Ga", 0.4978, 0.5023, 0.5646], ["Ga", 0.6617, 0.8339, 0.5673], ["Ga", 0.4904, 0.9919, 0.566], ["Ga", 0.6618, 0.3326, 0.5639], ["Ga", 0.8297, 0.6625, 0.5598], ["Ga", 0.8302, 0.1624, 0.563], ["N", 0.1641, 0.6604, 0.5492], ["N", 0.3326, 0.0052, 0.5509], ["N", 0.1601, 0.1654, 0.55], ["N", 0.3284, 0.4948, 0.55], ["N", 0.4959, 0.8295, 0.5513], ["N", 0.4955, 0.3335, 0.5516], ["N", 0.6661, 0.6708, 0.551], ["N", 0.827, 0.9952, 0.5499], ["N", 0.6589, 0.1608, 0.5527], ["N", 0.8282, 0.4953, 0.5485], ["N", 0.9992, 0.8284, 0.5482], ["N", 0.9938, 0.3315, 0.5495], ["Ga", 0.1665, 0.6648, 0.5103], ["Ga", 0.3353, 0.003, 0.5115], ["Ga", 0.167, 0.1674, 0.5111], ["Ga", 0.333, 0.4992, 0.5111], ["Ga", 0.5006, 0.8335, 0.5119], ["Ga", 0.4992, 0.3337, 0.5121], ["Ga", 0.6658, 0.6681, 0.5116], ["Ga", 0.8312, 0.9988, 0.5112], ["Ga", 0.6652, 0.1657, 0.5122], ["Ga", 0.8326, 0.4989, 0.5102], ["Ga", 0.9997, 0.8327, 0.5096], ["Ga", 0.9995, 0.3329, 0.5108], ["N", 0.0, 0.5, 0.4981], ["N", 0.1667, 0.8333, 0.4981], ["N", 0.0, 0.0, 0.4981], ["N", 0.1667, 0.3333, 0.4981], ["N", 0.3333, 0.6667, 0.4981], ["N", 0.3333, 0.1667, 0.4981], ["N", 0.5, 0.5, 0.4981], ["N", 0.6667, 0.8333, 0.4981], ["N", 0.5, 0.0, 0.4981], ["N", 0.6667, 0.3333, 0.4981], ["N", 0.8333, 0.6667, 0.4981], ["N", 0.8333, 0.1667, 0.4981], ["Ga", 0.0, 0.5, 0.4589], ["Ga", 0.1667, 0.8333, 0.4589], ["Ga", 0.0, 0.0, 0.4589], ["Ga", 0.1667, 0.3333, 0.4589], ["Ga", 0.3333, 0.6667, 0.4589], ["Ga", 0.3333, 0.1667, 0.4589], ["Ga", 0.5, 0.5, 0.4589], ["Ga", 0.6667, 0.8333, 0.4589], ["Ga", 0.5, 0.0, 0.4589], ["Ga", 0.6667, 0.3333, 0.4589], ["Ga", 0.8333, 0.6667, 0.4589], ["Ga", 0.8333, 0.1667, 0.4589], ["N", 0.1667, 0.6667, 0.446], ["N", 0.3333, 1.0, 0.446], ["N", 0.1667, 0.1667, 0.446], ["N", 0.3333, 0.5, 0.446], ["N", 0.5, 0.8333, 0.446], ["N", 0.5, 0.3333, 0.446], ["N", 0.6667, 0.6667, 0.446], ["N", 0.8333, 1.0, 0.446], ["N", 0.6667, 0.1667, 0.446], ["N", 0.8333, 0.5, 0.446], ["N", 0.0, 0.8333, 0.446], ["N", 1.0, 0.3333, 0.446], ["Ga", 0.1667, 0.6667, 0.4067], ["Ga", 0.3333, 1.0, 0.4067], ["Ga", 0.1667, 0.1667, 0.4067], ["Ga", 0.3333, 0.5, 0.4067], ["Ga", 0.5, 0.8333, 0.4067], ["Ga", 0.5, 0.3333, 0.4067], ["Ga", 0.6667, 0.6667, 0.4067], ["Ga", 0.8333, 1.0, 0.4067], ["Ga", 0.6667, 0.1667, 0.4067], ["Ga", 0.8333, 0.5, 0.4067], ["Ga", 0.0, 0.8333, 0.4067], ["Ga", 1.0, 0.3333, 0.4067], ["N", 0.0, 0.5, 0.3939], ["N", 0.1667, 0.8333, 0.3939], ["N", 0.0, 0.0, 0.3939], ["N", 0.1667, 0.3333, 0.3939], ["N", 0.3333, 0.6667, 0.3939], ["N", 0.3333, 0.1667, 0.3939], ["N", 0.5, 0.5, 0.3939], ["N", 0.6667, 0.8333, 0.3939], ["N", 0.5, 0.0, 0.3939], ["N", 0.6667, 0.3333, 0.3939], ["N", 0.8333, 0.6667, 0.3939], ["N", 0.8333, 0.1667, 0.3939], ["Ga", 0.0, 0.5, 0.3546], ["Ga", 0.1667, 0.8333, 0.3546], ["Ga", 0.0, 0.0, 0.3546], ["Ga", 0.1667, 0.3333, 0.3546], ["Ga", 0.3333, 0.6667, 0.3546], ["Ga", 0.3333, 0.1667, 0.3546], ["Ga", 0.5, 0.5, 0.3546], ["Ga", 0.6667, 0.8333, 0.3546], ["Ga", 0.5, 0.0, 0.3546], ["Ga", 0.6667, 0.3333, 0.3546], ["Ga", 0.8333, 0.6667, 0.3546], ["Ga", 0.8333, 0.1667, 0.3546], ["N", 0.1667, 0.6667, 0.3418], ["N", 0.3333, 1.0, 0.3418], ["N", 0.1667, 0.1667, 0.3418], ["N", 0.3333, 0.5, 0.3418], ["N", 0.5, 0.8333, 0.3418], ["N", 0.5, 0.3333, 0.3418], ["N", 0.6667, 0.6667, 0.3418], ["N", 0.8333, 1.0, 0.3418], ["N", 0.6667, 0.1667, 0.3418], ["N", 0.8333, 0.5, 0.3418], ["N", 0.0, 0.8333, 0.3418], ["N", 1.0, 0.3333, 0.3418], ["H", 0.3333, 1.0, 0.3213], ["H", 0.1667, 0.1667, 0.3213], ["H", 0.3333, 0.5, 0.3213], ["H", 0.5, 0.8333, 0.3213], ["H", 0.6667, 0.6667, 0.3213], ["H", 0.6667, 0.1667, 0.3213], ["H", 0.8333, 0.5, 0.3213], ["H", 0.0, 0.8333, 0.3213], ["H", 1.0, 0.3333, 0.3213], ["Ga", 0.9904, 0.4871, 0.0014], ["Ga", 0.1793, 0.8358, 0.9998], ["Ga", 0.0106, 0.0111, 0.998], ["Ga", 0.1717, 0.3359, 0.0058], ["Ga", 0.334, 0.6629, 0.9993], ["Ga", 0.3405, 0.1721, 0.0035], ["Ga", 0.5026, 0.5019, 0.9992], ["Ga", 0.6764, 0.8391, 0.9973], ["Ga", 0.4861, 0.9907, 0.0008], ["Ga", 0.6743, 0.3419, 0.9985], ["Ga", 0.8465, 0.6685, 0.0014], ["Ga", 0.8319, 0.1786, 0.9953], ["N", 0.1637, 0.66, 0.0114], ["N", 0.3334, 0.0041, 0.0152], ["N", 0.1724, 0.1678, 0.0151], ["N", 0.3425, 0.5069, 0.0141], ["N", 0.5031, 0.8321, 0.0114], ["N", 0.5072, 0.3405, 0.0131], ["N", 0.6744, 0.6703, 0.011], ["N", 0.8399, 0.0088, 0.0102], ["N", 0.6584, 0.1637, 0.0101], ["N", 0.8335, 0.499, 0.0153], ["N", 0.0118, 0.8425, 0.0112], ["N", 0.0028, 0.3284, 0.0151], ["Ga", 0.1657, 0.665, 0.0516], ["Ga", 0.3334, 0.0006, 0.0534], ["Ga", 0.1665, 0.1654, 0.0532], ["Ga", 0.3357, 0.502, 0.0528], ["Ga", 0.5012, 0.8331, 0.0515], ["Ga", 0.5021, 0.3354, 0.0521], ["Ga", 0.6676, 0.6674, 0.0512], ["Ga", 0.835, 0.0025, 0.0503], ["Ga", 0.6663, 0.1669, 0.0508], ["Ga", 0.8327, 0.4993, 0.0531], ["Ga", 0.0024, 0.8359, 0.0514], ["Ga", 0.9989, 0.3319, 0.053], ["N", 0.0, 0.5, 0.065], ["N", 0.1667, 0.8333, 0.065], ["N", 0.0, 0.0, 0.065], ["N", 0.1667, 0.3333, 0.065], ["N", 0.3333, 0.6667, 0.065], ["N", 0.3333, 0.1667, 0.065], ["N", 0.5, 0.5, 0.065], ["N", 0.6667, 0.8333, 0.065], ["N", 0.5, 0.0, 0.065], ["N", 0.6667, 0.3333, 0.065], ["N", 0.8333, 0.6667, 0.065], ["N", 0.8333, 0.1667, 0.065], ["Ga", 0.0, 0.5, 0.1042], ["Ga", 0.1667, 0.8333, 0.1042], ["Ga", 0.0, 0.0, 0.1042], ["Ga", 0.1667, 0.3333, 0.1042], ["Ga", 0.3333, 0.6667, 0.1042], ["Ga", 0.3333, 0.1667, 0.1042], ["Ga", 0.5, 0.5, 0.1042], ["Ga", 0.6667, 0.8333, 0.1042], ["Ga", 0.5, 0.0, 0.1042], ["Ga", 0.6667, 0.3333, 0.1042], ["Ga", 0.8333, 0.6667, 0.1042], ["Ga", 0.8333, 0.1667, 0.1042], ["N", 0.1667, 0.6667, 0.1171], ["N", 0.3333, 1.0, 0.1171], ["N", 0.1667, 0.1667, 0.1171], ["N", 0.3333, 0.5, 0.1171], ["N", 0.5, 0.8333, 0.1171], ["N", 0.5, 0.3333, 0.1171], ["N", 0.6667, 0.6667, 0.1171], ["N", 0.8333, 1.0, 0.1171], ["N", 0.6667, 0.1667, 0.1171], ["N", 0.8333, 0.5, 0.1171], ["N", 0.0, 0.8333, 0.1171], ["N", 1.0, 0.3333, 0.1171], ["Ga", 0.1667, 0.6667, 0.1564], ["Ga", 0.3333, 1.0, 0.1564], ["Ga", 0.1667, 0.1667, 0.1564], ["Ga", 0.3333, 0.5, 0.1564], ["Ga", 0.5, 0.8333, 0.1564], ["Ga", 0.5, 0.3333, 0.1564], ["Ga", 0.6667, 0.6667, 0.1564], ["Ga", 0.8333, 1.0, 0.1564], ["Ga", 0.6667, 0.1667, 0.1564], ["Ga", 0.8333, 0.5, 0.1564], ["Ga", 0.0, 0.8333, 0.1564], ["Ga", 1.0, 0.3333, 0.1564], ["N", 0.0, 0.5, 0.1692], ["N", 0.1667, 0.8333, 0.1692], ["N", 0.0, 0.0, 0.1692], ["N", 0.1667, 0.3333, 0.1692], ["N", 0.3333, 0.6667, 0.1692], ["N", 0.3333, 0.1667, 0.1692], ["N", 0.5, 0.5, 0.1692], ["N", 0.6667, 0.8333, 0.1692], ["N", 0.5, 0.0, 0.1692], ["N", 0.6667, 0.3333, 0.1692], ["N", 0.8333, 0.6667, 0.1692], ["N", 0.8333, 0.1667, 0.1692], ["Ga", 0.0, 0.5, 0.2085], ["Ga", 0.1667, 0.8333, 0.2085], ["Ga", 0.0, 0.0, 0.2085], ["Ga", 0.1667, 0.3333, 0.2085], ["Ga", 0.3333, 0.6667, 0.2085], ["Ga", 0.3333, 0.1667, 0.2085], ["Ga", 0.5, 0.5, 0.2085], ["Ga", 0.6667, 0.8333, 0.2085], ["Ga", 0.5, 0.0, 0.2085], ["Ga", 0.6667, 0.3333, 0.2085], ["Ga", 0.8333, 0.6667, 0.2085], ["Ga", 0.8333, 0.1667, 0.2085], ["N", 0.1667, 0.6667, 0.2213], ["N", 0.3333, 1.0, 0.2213], ["N", 0.1667, 0.1667, 0.2213], ["N", 0.3333, 0.5, 0.2213], ["N", 0.5, 0.8333, 0.2213], ["N", 0.5, 0.3333, 0.2213], ["N", 0.6667, 0.6667, 0.2213], ["N", 0.8333, 1.0, 0.2213], ["N", 0.6667, 0.1667, 0.2213], ["N", 0.8333, 0.5, 0.2213], ["N", 0.0, 0.8333, 0.2213], ["N", 1.0, 0.3333, 0.2213], ["H", 0.3333, 1.0, 0.2418], ["H", 0.1667, 0.1667, 0.2418], ["H", 0.3333, 0.5, 0.2418], ["H", 0.5, 0.8333, 0.2418], ["H", 0.6667, 0.6667, 0.2418], ["H", 0.6667, 0.1667, 0.2418], ["H", 0.8333, 0.5, 0.2418], ["H", 0.0, 0.8333, 0.2418], ["H", 1.0, 0.3333, 0.2418], ["O", 0.0374, 0.1366, 0.6369], ["Si", 0.7882, 0.1107, 0.8868], ["O", 0.1342, 0.4877, 0.7765], ["O", 0.5503, 0.2923, 0.9121], ["O", 0.166, 0.3176, 0.7174], ["Si", 0.3655, 0.132, 0.8476], ["Si", 0.0233, 0.4662, 0.7523], ["O", 0.7855, 0.3297, 0.6908], ["Si", 0.7859, 0.7208, 0.7933], ["O", 0.305, 0.4138, 0.6433], ["O", 0.2064, 0.096, 0.8544], ["Si", 0.9865, 0.2079, 0.7223], ["Si", 0.4814, 0.2173, 0.7329], ["Ga", 0.2851, 0.7315, 0.7299], ["O", 0.4908, 0.7267, 0.6477], ["O", 0.901, 0.6447, 0.968], ["O", 0.3369, 0.5665, 0.905], ["Ga", 0.9568, 0.0438, 0.6712], ["Ga", 0.3088, 0.1804, 0.786], ["Ga", 0.9882, 0.3292, 0.618], ["O", 0.068, 0.5148, 0.8816], ["Si", 0.8303, 0.4983, 0.6116], ["Ga", 0.4386, 0.684, 0.6836], ["O", 0.8814, 0.862, 0.7775], ["O", 0.0962, 0.2774, 0.8211], ["O", 0.515, 0.8706, 0.8298], ["O", 0.3308, 0.6469, 0.9605], ["O", 0.4071, 0.8092, 0.8789], ["O", 0.4211, 0.5241, 0.6939], ["O", 0.0505, 0.6815, 0.6809], ["O", 0.1104, 0.5769, 0.7288], ["Si", 0.281, 0.3282, 0.7396], ["O", 0.3093, 0.6625, 0.6006], ["N", 0.4085, 0.8056, 0.7017], ["O", 0.232, 0.3606, 0.8737], ["O", 0.7543, 0.9984, 0.9113], ["O", 0.6933, 0.3773, 0.8018], ["O", 0.7686, 0.1152, 0.9573], ["O", 0.3652, 0.2645, 0.7227], ["Si", 0.2953, 0.799, 0.6107], ["Ga", 0.2532, 0.4632, 0.9387], ["Si", 0.8073, 0.2126, 0.6741], ["Ga", 0.0728, 0.3436, 0.8913], ["O", 0.2781, 0.9431, 0.6777], ["O", 0.1647, 0.9929, 0.7848], ["O", 0.9619, 0.476, 0.5994], ["O", 0.9697, 0.9422, 0.5956], ["Ga", 0.0329, 0.985, 0.7586], ["N", 0.9078, 0.1575, 0.6918], ["O", 0.5091, 0.4819, 0.8941], ["Ga", 0.2581, 0.9337, 0.7614], ["Si", 0.4922, 0.5314, 0.777], ["O", 0.7329, 0.6018, 0.9277], ["N", 0.3175, 0.8057, 0.7641], ["Si", 0.6832, 0.9652, 0.9409], ["O", 0.6811, 0.8944, 0.603], ["N", 0.6925, 0.8384, 0.959], ["O", 0.3009, 0.1839, 0.6015], ["O", 0.6628, 0.3957, 0.9624], ["Si", 0.7989, 0.5298, 0.9465], ["O", 0.869, 0.1654, 0.599], ["O", 0.9657, 0.0737, 0.738], ["O", 0.5088, 0.5631, 0.5984], ["Ga", 0.0076, 0.8145, 0.6111], ["O", 0.4956, 0.5061, 0.9602], ["O", 0.8341, 0.6276, 0.7172], ["Ga", 0.4795, 0.9896, 0.6871], ["Ga", 0.5471, 0.3505, 0.8203], ["O", 0.2105, 0.3393, 0.9701], ["O", 0.2345, 0.1804, 0.6747], ["O", 0.0696, 0.0626, 0.9622], ["O", 0.4527, 0.641, 0.7918], ["Ga", 0.8799, 0.4525, 0.8904], ["O", 0.2387, 0.6159, 0.8233], ["O", 0.6876, 0.3741, 0.5997], ["Ga", 0.2936, 0.676, 0.7895], ["N", 0.1391, 0.9247, 0.7315], ["O", 0.2918, 0.2949, 0.9279], ["O", 0.8438, 0.5455, 0.6419], ["O", 0.6528, 0.0457, 0.868], ["O", 0.2492, 0.7631, 0.6417], ["O", 0.2349, 0.7474, 0.9237], ["O", 0.8844, 0.3593, 0.9744], ["Ga", 0.0987, 0.4401, 0.8146], ["O", 0.3938, 0.4828, 0.7502], ["O", 0.4506, 0.5921, 0.8534], ["Si", 0.8559, 0.4924, 0.7995], ["Ga", 0.1352, 0.208, 0.8489], ["Si", 0.4913, 0.9316, 0.8573], ["Ga", 0.5348, 0.7176, 0.8259], ["Ga", 0.8966, 0.31, 0.9393], ["O", 0.9484, 0.1704, 0.8741], ["O", 0.8039, 0.9269, 0.6486], ["O", 0.8835, 0.4776, 0.9278], ["N", 0.9221, 0.3363, 0.6506], ["O", 0.3245, 0.8762, 0.9721], ["O", 0.1513, 0.3519, 0.5998], ["N", 0.6642, 0.6011, 0.7708], ["Si", 0.5775, 0.3836, 0.8846], ["Ga", 0.4023, 0.5782, 0.623], ["O", 0.8791, 0.6486, 0.8036], ["O", 0.8641, 0.6506, 0.5966], ["O", 0.3477, 0.1933, 0.9659], ["O", 0.8996, 0.493, 0.7665], ["O", 0.1619, 0.8033, 0.5959], ["Si", 0.1589, 0.8095, 0.6612], ["Ga", 0.3035, 0.3605, 0.6798], ["O", 0.4088, 0.1301, 0.7606], ["O", 0.4022, 0.0133, 0.8561], ["O", 0.9488, 0.3087, 0.7403], ["O", 0.7036, 0.7332, 0.8193], ["Ga", 0.2103, 0.0432, 0.699], ["Ga", 0.4812, 0.3389, 0.9407], ["Ga", 0.9911, 0.7803, 0.7098], ["O", 0.4372, 0.3901, 0.7965], ["O", 0.4653, 0.1072, 0.7107], ["Ga", 0.2128, 0.2469, 0.6225], ["O", 0.5137, 0.9085, 0.9389], ["O", 0.7434, 0.4721, 0.8768], ["O", 0.0121, 0.9339, 0.6891], ["Ga", 0.8757, 0.0131, 0.6153], ["O", 0.0743, 0.863, 0.6433], ["O", 0.2041, 0.2297, 0.7648], ["Ga", 0.6393, 0.6689, 0.945], ["Ga", 0.2473, 0.6716, 0.8917], ["Si", 0.3897, 0.5024, 0.8793], ["O", 0.6267, 0.3496, 0.7383], ["Si", 0.2093, 0.2054, 0.9547], ["Ga", 0.9058, 0.4815, 0.6697], ["O", 0.3972, 0.1567, 0.8153], ["Ga", 0.6326, 0.9161, 0.6416], ["Si", 0.3509, 0.797, 0.9464], ["N", 0.0702, 0.3501, 0.9278], ["N", 0.6402, 0.0589, 0.6644], ["Ga", 0.7381, 0.5297, 0.7455], ["N", 0.491, 0.2991, 0.8566], ["O", 0.8144, 0.258, 0.9013], ["O", 0.9392, 0.4463, 0.8192], ["O", 0.4352, 0.9385, 0.6018]]}, "definitions": "The barrier for holes is the channel's valence edge less the insulator's, and that for electrons is the insulator's conduction edge less the channel's. By our own rule, the glass's valence edge passes over one filled level for every 20 anions, which in oxides usually puts it 0.2 to 0.7 eV under the highest, and with nitrogen can put it further. Its conduction edge passes over up to as many empty levels that are spread over fewer than ten atoms.", "run_times": ["r²SCAN and HSE06 on the channel's crystal (4 atoms): 11 s on 16 vCPUs (Intel Xeon).", "melt, quench and vibrations of the glass with PET-MAD, 6 runs (118 atoms): 1,770 to 1,941 s each on 4 vCPUs (Intel Xeon).", "r²SCAN relaxation of the glass in the DFT code, 6 runs (118 atoms): 139 to 835 s each on 16 vCPUs (AMD EPYC).", "levels of the glass in the DFT code, once with HSE06 and twice with dielectric-dependent PBE0, 6 runs (118 atoms): 294 to 612 s each on 16 vCPUs (AMD EPYC).", "melt and quench of the insulator on the channel with PET-MAD, 10 runs (307 atoms): 700 to 2,262 s each on 16 vCPUs (AMD EPYC, Intel Xeon).", "r²SCAN relaxation of the stack in the DFT code, 10 runs (397 atoms): 352 to 1,038 s each on 16 vCPUs (AMD EPYC)."]}